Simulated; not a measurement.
{"formula": "Fe7C3", "space_group": "Pnma", "property": "the elastic constants, and the bulk, shear and Young's moduli", "method": {"name": "small strains, starting from the crystal as relaxed in BEEF-vdW", "program": "VASP 6.6.1", "run_in": "BEEF-vdW", "as_run": ["VASP strained the relaxed crystal, in BEEF-vdW."], "in_general": "The cell is strained slightly along each independent direction, its atoms are relaxed, and the elastic constants are read from the stresses, in the ground state's own method and magnetic order. The moduli are Hill's means for a dense polycrystal at 0 K. They say how a perfect crystal gives at first, and nothing of when it yields or breaks. Our DFT code, VASP or ABINIT gives the forces and stresses, and our own scripts fit the constants to them. Outside our DFT code they also relax the atoms, and they correct VASP's stress for its cutoff."}, "notes": ["VASP strained the relaxed crystal, in BEEF-vdW."], "structure": {"cell": {"a": 4.527, "b": 6.889, "c": 11.8}, "sites": [["Fe", "4c", 0.0802, 0.25, 0.1275], ["Fe", "4c", 0.2657, 0.25, 0.9139], ["Fe", "4c", 0.2808, 0.25, 0.6995], ["Fe", "8d", 0.0656, 0.0641, 0.3088], ["Fe", "8d", 0.2487, 0.5666, 0.0168], ["C", "4c", 0.4705, 0.25, 0.0628], ["C", "8d", 0.0374, 0.0259, 0.8511]], "relaxed_in": "BEEF-vdW", "starting_structure": "a calculated one from the Materials Project"}, "values": {"bulk_modulus_in_GPa": null, "shear_modulus_in_GPa": null, "Young's_modulus_in_GPa": null}, "notes_on_the_results": {"notes": ["Stiffness: no result. A strained cell's calculation didn't finish."]}, "run_times": {"this_calculation": ["The learned potential PET-OMat, finite-difference Hessian to precondition DFT's relaxation, 6 runs (40 atoms): 18 to 22 s each on 4 vCPUs (AMD EPYC), summing to 2.0 min.", "VASP, BEEF-vdW relaxation in a fixed cell for the elastic constants, 4 runs (40 atoms, 280 k-points, spin-polarised): from 15 h to 17 h (both of those: 5 steps) on 32 vCPUs (AMD EPYC), summing to 66 h.", "VASP, BEEF-vdW relaxation in a fixed cell for the elastic constants, unfinished (40 atoms, 280 k-points, spin-polarised): 20 h on 32 vCPUs (AMD EPYC).", "Together these used 2738 vCPU-hours."]}}